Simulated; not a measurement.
{"formula": "C16H12N2S4", "space_group": "P-1", "property": "electric field gradients and quadrupole couplings", "method": {"name": "r²SCAN+rVV10", "program": "dft", "known_error": "In our tests on 74 crystals, 83 quadrupole couplings of various elements lay typically 10% from the measured ones, and within 25% four times in five, though small ones can be far off."}, "notes": ["The gradients are for atoms at rest. Vzz is the tensor's principal value of largest size. A coupling is the size of eQVzz/h, for the isotope's tabulated quadrupole moment Q (Stone, IAEA, INDC(NDS)-0833, 2021). A site's number counts its element's sites in the structure's order.", "Our tests had no ²H, and no ¹⁴N in a molecule. Where water or a CH₃, NH₃ or NH₄ group turns, a measured coupling is an average, and can be far smaller.", "The remaining notes are on the crystal's structure and ground state.", "In a crystal of molecules, the gap in r²SCAN+rVV10 was typically 35 to 45% narrower than by G₀W₀ in our tests."], "caution": "Some of these results are doubtful; see the notes after them.", "structure": {"cell": {"a": 7.346, "b": 9.948, "c": 11.28, "alpha": 101.8, "beta": 103.66, "gamma": 99.99}, "sites": [["C", "2i", 0.1147, 0.2423, 0.4113], ["C", "2i", 0.1342, 0.0223, 0.2337], ["C", "2i", 0.1625, 0.7817, 0.1542], ["C", "2i", 0.1668, 0.8226, 0.2825], ["C", "2i", 0.179, 0.6482, 0.0986], ["C", "2i", 0.1883, 0.726, 0.3559], ["C", "2i", 0.2009, 0.5538, 0.1734], ["C", "2i", 0.2054, 0.5926, 0.3006], ["C", "2i", 0.3085, 0.4312, 0.6993], ["C", "2i", 0.3199, 0.2844, 0.498], ["C", "2i", 0.3322, 0.1997, 0.6926], ["C", "2i", 0.3335, 0.2448, 0.8189], ["C", "2i", 0.3453, 0.0628, 0.643], ["C", "2i", 0.3494, 0.1548, 0.8983], ["C", "2i", 0.3615, 0.9735, 0.7226], ["C", "2i", 0.3633, 0.0184, 0.8485], ["H", "2i", 0.0296, 0.1517, 0.4299], ["H", "2i", 0.0443, 0.3305, 0.4217], ["H", "2i", 0.175, 0.6185, 0], ["H", "2i", 0.1915, 0.7556, 0.4545], ["H", "2i", 0.2155, 0.449, 0.1327], ["H", "2i", 0.2239, 0.5183, 0.3581], ["H", "2i", 0.3382, 0.0263, 0.5443], ["H", "2i", 0.3513, 0.1902, 0.9963], ["H", "2i", 0.3728, 0.8663, 0.6871], ["H", "2i", 0.3742, 0.9454, 0.9076], ["H", "2i", 0.3975, 0.2027, 0.4771], ["H", "2i", 0.3989, 0.3825, 0.4874], ["N", "2i", 0.1511, 0.9592, 0.3244], ["N", "2i", 0.3192, 0.3055, 0.6295], ["S", "2i", 0.1097, 0.1949, 0.2469], ["S", "2i", 0.1357, 0.9213, 0.0869], ["S", "2i", 0.2952, 0.5777, 0.6524], ["S", "2i", 0.3146, 0.4192, 0.8519]], "relaxed_in": "r²SCAN+rVV10", "starting_structure": "a measured one from the Crystallography Open Database"}, "values": {"sites": {"C1": {"Vzz_1e21_V_per_m2": 2.92, "asymmetry": 0.45}, "C2": {"Vzz_1e21_V_per_m2": -1.56, "asymmetry": 0.11}, "C3": {"Vzz_1e21_V_per_m2": -2.48, "asymmetry": 0.23}, "C4": {"Vzz_1e21_V_per_m2": -2.22, "asymmetry": 0.48}, "C5": {"Vzz_1e21_V_per_m2": 2.49, "asymmetry": 0.26}, "C6": {"Vzz_1e21_V_per_m2": 2.36, "asymmetry": 0.31}, "C7": {"Vzz_1e21_V_per_m2": 2.57, "asymmetry": 0.1}, "C8": {"Vzz_1e21_V_per_m2": 2.86, "asymmetry": 0.05}, "C9": {"Vzz_1e21_V_per_m2": -1.78, "asymmetry": 0.56}, "C10": {"Vzz_1e21_V_per_m2": 3.54, "asymmetry": 0.45}, "C11": {"Vzz_1e21_V_per_m2": -2.54, "asymmetry": 0.22}, "C12": {"Vzz_1e21_V_per_m2": -2.21, "asymmetry": 0.18}, "C13": {"Vzz_1e21_V_per_m2": 2.35, "asymmetry": 0.42}, "C14": {"Vzz_1e21_V_per_m2": 2.26, "asymmetry": 0.35}, "C15": {"Vzz_1e21_V_per_m2": 2.81, "asymmetry": 0.06}, "C16": {"Vzz_1e21_V_per_m2": 2.74, "asymmetry": 0.08}, "H1": {"Vzz_1e21_V_per_m2": 2.68, "asymmetry": 0.05, "isotope": "2H", "quadrupole_coupling_size_MHz": 0.185, "highest_NQR_line_MHz": 0.141}, "H2": {"Vzz_1e21_V_per_m2": 2.63, "asymmetry": 0.03, "isotope": "2H", "quadrupole_coupling_size_MHz": 0.182, "highest_NQR_line_MHz": 0.138}, "H3": {"Vzz_1e21_V_per_m2": 2.88, "asymmetry": 0.07, "isotope": "2H", "quadrupole_coupling_size_MHz": 0.199, "highest_NQR_line_MHz": 0.153}, "H4": {"Vzz_1e21_V_per_m2": 2.92, "asymmetry": 0.05, "isotope": "2H", "quadrupole_coupling_size_MHz": 0.202, "highest_NQR_line_MHz": 0.154}, "H5": {"Vzz_1e21_V_per_m2": 2.9, "asymmetry": 0.07, "isotope": "2H", "quadrupole_coupling_size_MHz": 0.2, "highest_NQR_line_MHz": 0.153}, "H6": {"Vzz_1e21_V_per_m2": 2.9, "asymmetry": 0.06, "isotope": "2H", "quadrupole_coupling_size_MHz": 0.201, "highest_NQR_line_MHz": 0.153}, "H7": {"Vzz_1e21_V_per_m2": 2.81, "asymmetry": 0.1, "isotope": "2H", "quadrupole_coupling_size_MHz": 0.194, "highest_NQR_line_MHz": 0.15}, "H8": {"Vzz_1e21_V_per_m2": 2.87, "asymmetry": 0.07, "isotope": "2H", "quadrupole_coupling_size_MHz": 0.198, "highest_NQR_line_MHz": 0.152}, "H9": {"Vzz_1e21_V_per_m2": 2.87, "asymmetry": 0.06, "isotope": "2H", "quadrupole_coupling_size_MHz": 0.198, "highest_NQR_line_MHz": 0.152}, "H10": {"Vzz_1e21_V_per_m2": 2.9, "asymmetry": 0.06, "isotope": "2H", "quadrupole_coupling_size_MHz": 0.201, "highest_NQR_line_MHz": 0.153}, "H11": {"Vzz_1e21_V_per_m2": 2.73, "asymmetry": 0.08, "isotope": "2H", "quadrupole_coupling_size_MHz": 0.189, "highest_NQR_line_MHz": 0.145}, "H12": {"Vzz_1e21_V_per_m2": 2.67, "asymmetry": 0.08, "isotope": "2H", "quadrupole_coupling_size_MHz": 0.185, "highest_NQR_line_MHz": 0.142}, "N1": {"Vzz_1e21_V_per_m2": -7.37, "asymmetry": 0.27, "Vzz_axis": "at 55° to its shortest bond (to C)", "isotope": "14N", "quadrupole_coupling_size_MHz": 3.64, "highest_NQR_line_MHz": 2.97}, "N2": {"Vzz_1e21_V_per_m2": -6.72, "asymmetry": 0.07, "Vzz_axis": "at 90° to its shortest bond (to C)", "isotope": "14N", "quadrupole_coupling_size_MHz": 3.32, "highest_NQR_line_MHz": 2.55}, "S1": {"Vzz_1e21_V_per_m2": -22.5, "asymmetry": 0.86, "isotope": "33S", "quadrupole_coupling_size_MHz": 37.8, "highest_NQR_line_MHz": 21.1}, "S2": {"Vzz_1e21_V_per_m2": 17.6, "asymmetry": 0.87, "isotope": "33S", "quadrupole_coupling_size_MHz": 29.5, "highest_NQR_line_MHz": 16.5}, "S3": {"Vzz_1e21_V_per_m2": 19.7, "asymmetry": 0.81, "isotope": "33S", "quadrupole_coupling_size_MHz": 33.1, "highest_NQR_line_MHz": 18.3}, "S4": {"Vzz_1e21_V_per_m2": 18.6, "asymmetry": 0.85, "isotope": "33S", "quadrupole_coupling_size_MHz": 31.1, "highest_NQR_line_MHz": 17.3}}}, "ground_state": {"method": "r²SCAN+rVV10", "program": "dft", "energy_above_hull_meV_per_atom": 192, "magnetic_order": "none"}, "notes_on_the_results": {"notes": ["By Löwdin's projections, N1's p orbital along the axis of Vzz holds 1.56 electrons, and the two across it 1.18 each on average; N2's p orbital along the axis of Vzz holds 1.49 electrons, and the two across it 1.18 each on average. These counts move charge from anions to cations, so they compare only between sites with like neighbours, and to about 0.03 electron. In our tests such counts followed large changes of a gradient, but not always those of about 10%.", "Where the asymmetry is near 1, Vzz's sign and axis say little.", "The remaining notes are on the crystal's structure and ground state.", "Its volume ends 6% smaller than in the measured structure from which it began. The calculation leaves out thermal and zero-point expansion."]}, "run_times": {"this_property": ["r²SCAN+rVV10 single point with electric field gradients (68 atoms, 60 k-points): 27 s on 16 vCPUs (AMD EPYC).", "r²SCAN+rVV10 single point (68 atoms, 60 k-points): 46 s on 16 vCPUs (AMD EPYC).", "Together these used 19 vCPU-minutes."]}}